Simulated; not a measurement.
{"material": "NbPt₂ on Si(001)", "family": "metallic compounds on silicon and germanium", "design": {"semiconductor": "Si", "face": "(001)", "contact": "NbPt2"}, "name": "NbPt₂ on Si(001)", "semiconductor": "Si", "semiconductor_face": "(001)", "contact": "NbPt2", "contact_structure": "relaxed from COD 1523673", "contact_space_group": "Immm", "spin": "none, so any magnetic order is left out", "terminating_element": null, "segregated_element": null, "method": "Periodic cells of alternating semiconductor and contact, each with two interfaces and its own orientation of the contact, which takes the strain. The learned potential PET-MAD chose each cell's endings and arrangement. Our DFT code then relaxed all but the semiconductor's middle in r²SCAN (PAW, 480 eV). A barrier joins r²SCAN's Fermi level to the bulk's HSE06 band edges through the electrostatic potential in that middle, with spin–orbit coupling in the valence edge. It and the interface energy are means of the cell's two interfaces. The interface energy is against the bulk semiconductor and the strained contact, whose strain energy is the learned potential's, at the chemical potentials given, which are in the middle of any range that is left free, and against the pure element for any added atoms. That with no reservoir has each cell at the potentials that favour it least, of those that the two crystals allow. A relaxation has settled once its forces are under 0.12 eV/Å and the next step promises under 0.03 eV, or once they are under 0.35 eV/Å and two steps have gained under 0.03 eV.", "check_against_measurements": {"summary": "This method failed its comparison with measurements on such contacts. Against published barriers of 12 compound contacts on Si and Ge, half of them sputtered nitrides and most with one reading, it was 0.30 eV off (root mean square). The difference between two contacts was 0.36 eV off, which is worse than the 0.26 eV of predicting none, and had the right sign in only 7 of 18 pairs that differ by 0.2 eV or more. Three of the nitrides, including the worst miss, had an amorphous layer at the interface, which the calculation lacks, but it fails without them too. SiGe and interface energies are unchecked. So these values are this method's, and aren't known to be a real contact's.", "properties": {}}, "notes": ["every interface is clean and at 0 K; the search lets the outer 3 to 4 Å of each crystal mix, which for a reactive metal can take up most or all of the contact, as that may be only 11 Å thick", "the search is short and can miss the lowest arrangement, and the barriers have no image lowering or band bending", "the k-mesh is shifted to leave out the zone's centre, so states at a band's very edge aren't sampled; a negative barrier means that the Fermi level lies in the band, and its size is rough", "VASP supplied the band edges' small steps from the k-mesh to the true extrema, and the spin–orbit shift"], "caution": "Some of these results are doubtful; see the notes after them.", "electron_barrier_eV": 0.71, "hole_barrier_eV": 0.41, "hse06_band_gap_eV": 1.12, "interface_energy_J_per_m2": 0.03, "interface_energy_with_no_reservoir_J_per_m2": 0.8, "values_are": "means over the cells", "cells_without_a_result": 0, "barrier_standard_error_eV": 0.08, "barrier_standard_error_is": "from the 0.14 eV by which such a contact's cells usually scatter", "chemical_potentials_against_the_elements_eV": {"Si": 0.0, "Nb": -1.16, "Pt": -0.58}, "cells": [{"contact_face": "(001)", "contact_strains_percent": [2.8, -3.1], "area_angstrom2": 44.4, "formula": "Nb12Pt34Si55", "electron_barrier_eV": 0.71, "hole_barrier_eV": 0.41, "interface_energy_J_per_m2": -0.24, "rough_electron_barriers_at_the_semiconductors_upper_and_lower_faces_from_the_field_in_its_middle_eV": [0.77, 0.65], "depth_of_the_deepest_atom_whose_bonding_differs_from_the_bulks_angstrom": 4.1, "k_mesh": [6, 4, 1], "largest_force_eV_per_angstrom": 0.072, "relaxation_settled": true, "thickest_mixed_layer_angstrom": 3.3, "contact_atoms": 46, "contact_atoms_over_3.6_angstrom_from_the_semiconductors": 22, "structure_from_the_learned_potential": {"lattice_angstrom": [[3.846, 3.846, 0.0], [-7.693, 3.846, 0.0], [5.232, 0.084, 40.139]], "species": ["Nb", "Nb", "Nb", "Nb", "Pt", "Pt", "Pt", "Pt", "Si", "Si", "Si", "Si", "Pt", "Pt", "Pt", "Pt", "Si", "Si", "Si", "Si", "Si", "Si", "Si", "Si", "Si", "Si", "Si", "Si", "Si", "Si", "Si", "Si", "Si", "Si", "Si", "Si", "Si", "Si", "Si", "Si", "Si", "Si", "Si", "Si", "Si", "Si", "Si", "Si", "Si", "Si", "Si", "Si", "Si", "Si", "Si", "Si", "Si", "Si", "Si", "Si", "Si", "Pt", "Si", "Pt", "Pt", "Pt", "Si", "Si", "Si", "Pt", "Pt", "Si", "Si", "Pt", "Pt", "Pt", "Pt", "Nb", "Nb", "Nb", "Nb", "Pt", "Pt", "Pt", "Pt", "Pt", "Pt", "Pt", "Pt", "Nb", "Nb", "Nb", "Nb", "Pt", "Pt", "Pt", "Pt", "Pt", "Pt", "Pt", "Pt"], "cartesian_positions_angstrom": [[-3.339, 4.057, -14.796], [-0.418, 1.178, -14.716], [-1.405, 5.992, -14.697], [1.494, 3.095, -14.652], [-3.859, 6.452, -13.239], [-2.731, 1.623, -13.236], [-5.679, 4.424, -13.114], [-1.037, 3.788, -13.027], [-3.437, 3.83, -12.166], [-0.755, 0.718, -12.087], [-1.892, 5.937, -11.866], [0.395, 4.443, -11.154], [0.172, 2.229, -10.475], [-3.898, 5.445, -10.469], [-4.07, 2.607, -10.193], [2.423, 3.899, -9.891], [-1.925, 2.243, -9.155], [-5.755, 5.6, -8.91], [-2.124, 5.751, -8.912], [-1.913, 3.878, -7.492], [-5.822, 3.773, -7.473], [1.959, 3.837, -7.484], [-3.86, 3.831, -6.148], [3.826, 3.852, -6.094], [0.026, 3.857, -6.155], [-3.846, 5.77, -4.76], [0.0, 1.923, -4.76], [0.0, 5.77, -4.76], [-1.923, 1.923, -3.4], [-1.923, 5.77, -3.4], [1.923, 1.923, -3.4], [-1.923, 3.846, -2.04], [-5.77, 3.846, -2.04], [1.923, 3.846, -2.04], [3.846, 3.846, -0.68], [0.0, 3.846, -0.68], [-3.846, 3.846, -0.68], [0.0, 1.923, 0.68], [0.0, 5.77, 0.68], [-3.846, 5.77, 0.68], [-1.923, 5.77, 2.04], [1.923, 1.923, 2.04], [-1.923, 1.923, 2.04], [-5.77, 3.846, 3.4], [1.923, 3.846, 3.4], [-1.923, 3.846, 3.4], [0.0, 3.846, 4.76], [-3.846, 3.846, 4.76], [0.0, 0.0, 4.76], [0.006, 5.766, 6.135], [-3.852, 5.772, 6.13], [-0.008, 1.923, 6.114], [-1.924, 5.763, 7.489], [1.902, 1.966, 7.48], [-1.912, 1.874, 7.503], [-5.834, 3.882, 8.788], [-1.874, 3.802, 8.843], [1.905, 3.842, 8.967], [-3.881, 4.012, 10.068], [-7.667, 3.869, 10.286], [-0.046, 3.732, 10.386], [-2.692, 1.988, 11.022], [-4.968, 2.518, 11.678], [-3.474, 5.758, 11.638], [-0.033, 1.833, 11.905], [-1.285, 4.148, 12.657], [-5.524, 6.064, 12.848], [-6.943, 3.753, 13.109], [-3.301, 1.779, 13.358], [-4.539, 3.896, 13.673], [2.385, 4.378, 14.102], [0.016, 2.537, 14.313], [-2.652, 5.198, 14.41], [-0.482, 4.611, 15.5], [-5.511, 5.728, 15.48], [-2.514, 2.775, 15.522], [-3.193, 7.29, 15.533], [1.908, 4.14, 17.007], [-4.813, 3.211, 17.032], [-0.052, 2.224, 17.046], [-2.875, 5.094, 17.123], [-0.48, 4.627, 18.371], [-7.237, 3.677, 18.36], [-2.417, 2.697, 18.385], [-5.309, 5.592, 18.348], [-4.829, 3.191, 19.829], [-0.01, 2.226, 19.844], [-2.901, 5.114, 19.855], [1.916, 4.145, 19.827], [-5.304, 5.588, 21.228], [-0.493, 4.631, 21.235], [-7.223, 3.669, 21.248], [-2.421, 2.707, 21.243], [-4.823, 3.19, 22.659], [-0.01, 2.22, 22.648], [-2.904, 5.114, 22.636], [1.915, 4.143, 22.61], [-5.298, 5.588, 24.1], [-0.501, 4.634, 24.094], [-7.214, 3.668, 24.15], [-2.424, 2.71, 24.093]]}, "structure_relaxed_in_r2scan": {"lattice_angstrom": [[3.846, 3.846, 0.0], [-7.693, 3.846, 0.0], [5.281, 0.114, 40.137]], "species": ["Nb", "Nb", "Nb", "Nb", "Pt", "Pt", "Pt", "Pt", "Si", "Si", "Si", "Si", "Pt", "Pt", "Pt", "Pt", "Si", "Si", "Si", "Si", "Si", "Si", "Si", "Si", "Si", "Si", "Si", "Si", "Si", "Si", "Si", "Si", "Si", "Si", "Si", "Si", "Si", "Si", "Si", "Si", "Si", "Si", "Si", "Si", "Si", "Si", "Si", "Si", "Si", "Si", "Si", "Si", "Si", "Si", "Si", "Si", "Si", "Si", "Si", "Si", "Si", "Pt", "Si", "Pt", "Pt", "Pt", "Si", "Si", "Si", "Pt", "Pt", "Si", "Si", "Pt", "Pt", "Pt", "Pt", "Nb", "Nb", "Nb", "Nb", "Pt", "Pt", "Pt", "Pt", "Pt", "Pt", "Pt", "Pt", "Nb", "Nb", "Nb", "Nb", "Pt", "Pt", "Pt", "Pt", "Pt", "Pt", "Pt", "Pt"], "cartesian_positions_angstrom": [[-3.376, 4.043, -14.819], [-0.443, 1.157, -14.701], [-1.445, 5.978, -14.749], [1.447, 3.097, -14.68], [-3.938, 6.421, -13.261], [-2.761, 1.624, -13.23], [-5.687, 4.334, -13.127], [-1.091, 3.83, -13.066], [-3.442, 3.846, -12.154], [-0.678, 0.786, -12.111], [-1.944, 5.993, -11.87], [0.329, 4.398, -11.186], [0.116, 2.212, -10.344], [-3.882, 5.447, -10.432], [-4.089, 2.549, -10.165], [2.354, 3.878, -10.016], [-1.972, 2.12, -8.996], [-5.715, 5.658, -8.84], [-2.129, 5.708, -8.891], [-1.912, 3.878, -7.455], [-5.803, 3.769, -7.477], [1.964, 3.883, -7.491], [-3.86, 3.831, -6.13], [3.839, 3.857, -6.106], [0.029, 3.853, -6.143], [-3.846, 5.77, -4.76], [0.0, 1.923, -4.76], [0.0, 5.77, -4.76], [-1.923, 1.923, -3.4], [-1.923, 5.77, -3.4], [1.923, 1.923, -3.4], [-1.923, 3.846, -2.04], [-5.77, 3.846, -2.04], [1.923, 3.846, -2.04], [3.846, 3.846, -0.68], [0.0, 3.846, -0.68], [-3.846, 3.846, -0.68], [0.0, 1.923, 0.68], [0.0, 5.77, 0.68], [-3.846, 5.77, 0.68], [-1.923, 5.77, 2.04], [1.923, 1.923, 2.04], [-1.923, 1.923, 2.04], [-5.77, 3.846, 3.4], [1.923, 3.846, 3.4], [-1.923, 3.846, 3.4], [0.0, 3.846, 4.76], [-3.846, 3.846, 4.76], [0.0, 0.0, 4.76], [0.017, 5.77, 6.129], [-3.847, 5.771, 6.12], [-0.004, 1.919, 6.113], [-1.917, 5.774, 7.467], [1.91, 1.942, 7.468], [-1.902, 1.88, 7.502], [-5.808, 3.866, 8.802], [-1.854, 3.831, 8.816], [1.931, 3.82, 8.935], [-3.842, 3.97, 10.066], [-7.666, 3.854, 10.284], [-0.033, 3.731, 10.342], [-2.732, 1.941, 11.089], [-5.001, 2.502, 11.686], [-3.516, 5.74, 11.678], [-0.039, 1.861, 11.883], [-1.369, 4.122, 12.677], [-5.57, 6.066, 12.882], [-7.041, 3.758, 13.104], [-3.376, 1.75, 13.394], [-4.647, 3.847, 13.706], [2.344, 4.376, 14.145], [-0.098, 2.549, 14.303], [-2.739, 5.114, 14.418], [-0.434, 4.647, 15.538], [-5.543, 5.769, 15.466], [-2.512, 2.832, 15.53], [-3.151, 7.268, 15.514], [1.921, 4.148, 17.034], [-4.805, 3.25, 17.042], [-0.046, 2.215, 17.051], [-2.853, 5.111, 17.137], [-0.471, 4.637, 18.373], [-7.231, 3.687, 18.346], [-2.412, 2.714, 18.38], [-5.304, 5.606, 18.342], [-4.82, 3.21, 19.82], [-0.005, 2.236, 19.841], [-2.888, 5.129, 19.857], [1.931, 4.154, 19.826], [-5.295, 5.6, 21.221], [-0.481, 4.643, 21.23], [-7.219, 3.678, 21.239], [-2.41, 2.723, 21.226], [-4.82, 3.202, 22.634], [-0.006, 2.232, 22.638], [-2.893, 5.132, 22.634], [1.926, 4.156, 22.604], [-5.275, 5.593, 24.093], [-0.5, 4.653, 24.088], [-7.197, 3.677, 24.147], [-2.424, 2.728, 24.077]]}}, {"contact_face": "(001)", "contact_strains_percent": [2.8, -3.1], "area_angstrom2": 88.8, "formula": "Nb24Pt64Si115", "electron_barrier_eV": 0.67, "hole_barrier_eV": 0.45, "interface_energy_J_per_m2": 0.09, "rough_electron_barriers_at_the_semiconductors_upper_and_lower_faces_from_the_field_in_its_middle_eV": [0.55, 0.79], "k_mesh": [4, 2, 1], "largest_force_eV_per_angstrom": 0.058, "relaxation_settled": true, "thickest_mixed_layer_angstrom": 3.9, "contact_atoms": 88, "contact_atoms_over_3.6_angstrom_from_the_semiconductors": 40, "structure_from_the_learned_potential": {"lattice_angstrom": [[7.693, 0.0, 0.0], [0.0, 11.539, 0.0], [0.867, -4.964, 41.087]], "species": ["Nb", "Nb", "Nb", "Nb", "Nb", "Nb", "Nb", "Nb", "Si", "Si", "Pt", "Pt", "Pt", "Pt", "Pt", "Pt", "Si", "Pt", "Si", "Pt", "Pt", "Pt", "Pt", "Si", "Si", "Si", "Si", "Pt", "Pt", "Pt", "Si", "Pt", "Pt", "Si", "Si", "Si", "Si", "Si", "Si", "Si", "Si", "Si", "Si", "Si", "Si", "Si", "Si", "Si", "Si", "Si", "Si", "Si", "Si", "Si", "Si", "Si", "Si", "Si", "Si", "Si", "Si", "Si", "Si", "Si", "Si", "Si", "Si", "Si", "Si", "Si", "Si", "Si", "Si", "Si", "Si", "Si", "Si", "Si", "Si", "Si", "Si", "Si", "Si", "Si", "Si", "Si", "Si", "Si", "Si", "Si", "Si", "Si", "Si", "Si", "Si", "Si", "Si", "Si", "Si", "Si", "Si", "Si", "Si", "Si", "Si", "Si", "Si", "Si", "Si", "Si", "Si", "Si", "Si", "Si", "Si", "Si", "Si", "Si", "Si", "Si", "Si", "Si", "Si", "Si", "Si", "Si", "Si", "Si", "Si", "Si", "Si", "Si", "Pt", "Pt", "Pt", "Pt", "Pt", "Pt", "Pt", "Si", "Si", "Pt", "Si", "Si", "Si", "Si", "Si", "Pt", "Pt", "Pt", "Pt", "Pt", "Pt", "Pt", "Pt", "Nb", "Nb", "Nb", "Nb", "Nb", "Nb", "Nb", "Nb", "Pt", "Pt", "Pt", "Pt", "Pt", "Pt", "Pt", "Pt", "Pt", "Pt", "Pt", "Pt", "Pt", "Pt", "Pt", "Pt", "Nb", "Nb", "Nb", "Nb", "Nb", "Nb", "Nb", "Nb", "Pt", "Pt", "Pt", "Pt", "Pt", "Pt", "Pt", "Pt", "Pt", "Pt", "Pt", "Pt", "Pt", "Pt", "Pt", "Pt"], "cartesian_positions_angstrom": [[1.063, 5.705, -17.02], [1.146, 2.737, -17.035], [1.054, 8.782, -16.952], [4.91, 5.724, -16.978], [4.981, 0.075, -16.898], [4.847, 2.946, -16.917], [1.024, 11.52, -16.893], [4.881, 8.603, -16.798], [7.125, 4.08, -15.666], [3.102, 10.34, -15.494], [7.05, 7.224, -15.469], [2.97, 1.372, -15.45], [6.774, 10.173, -15.435], [2.798, 4.237, -15.471], [6.867, 1.623, -15.32], [2.364, 7.157, -15.153], [4.656, 6.794, -14.692], [5.251, 4.445, -14.385], [1.078, 0.645, -14.103], [1.403, 9.645, -13.873], [4.978, 11.581, -13.91], [4.255, 8.969, -13.732], [0.609, 5.227, -13.723], [6.731, 8.755, -13.522], [5.544, 2.219, -13.254], [2.433, 3.869, -13.146], [1.833, 7.336, -12.797], [5.86, 6.688, -12.612], [0.206, 2.534, -12.571], [3.158, 1.594, -12.544], [3.114, 10.739, -12.232], [0.705, 11.453, -11.786], [4.429, 4.033, -11.781], [6.873, 4.531, -11.792], [3.836, 7.519, -11.504], [7.704, 7.717, -11.34], [0.083, 1.678, -10.353], [3.832, 2.231, -10.338], [0.068, 9.8, -10.259], [3.766, 9.538, -10.26], [3.908, 5.604, -10.129], [7.643, 5.803, -9.989], [5.792, 1.898, -9.014], [5.768, 9.684, -8.962], [1.944, 1.972, -8.911], [1.914, 9.589, -8.816], [1.959, 5.704, -8.794], [5.732, 5.813, -8.684], [5.757, 0.032, -7.548], [1.957, 0.026, -7.525], [5.784, 3.787, -7.512], [5.752, 7.793, -7.474], [1.924, 7.666, -7.465], [1.918, 3.808, -7.44], [3.86, 0.011, -6.136], [3.866, 3.823, -6.123], [3.842, 7.708, -6.108], [0.003, 0.012, -6.163], [-0.013, 3.83, -6.111], [-0.009, 7.701, -6.119], [3.846, 1.923, -4.76], [3.846, 5.77, -4.76], [3.846, 9.616, -4.76], [0.0, 1.923, -4.76], [0.0, 5.77, -4.76], [0.0, 9.616, -4.76], [5.77, 9.616, -3.4], [5.77, 1.923, -3.4], [5.77, 5.77, -3.4], [1.923, 9.616, -3.4], [1.923, 1.923, -3.4], [1.923, 5.77, -3.4], [5.77, 11.539, -2.04], [5.77, 3.846, -2.04], [5.77, 7.693, -2.04], [1.923, 11.539, -2.04], [1.923, 3.846, -2.04], [1.923, 7.693, -2.04], [0.0, 7.693, -0.68], [0.0, 0.0, -0.68], [0.0, 3.846, -0.68], [3.846, 7.693, -0.68], [3.846, 0.0, -0.68], [3.846, 3.846, -0.68], [0.0, 9.616, 0.68], [0.0, 1.923, 0.68], [0.0, 5.77, 0.68], [3.846, 9.616, 0.68], [3.846, 1.923, 0.68], [3.846, 5.77, 0.68], [1.923, 5.77, 2.04], [1.923, 9.616, 2.04], [1.923, 1.923, 2.04], [5.77, 5.77, 2.04], [5.77, 9.616, 2.04], [5.77, 1.923, 2.04], [1.923, 7.693, 3.4], [1.923, 11.539, 3.4], [1.923, 3.846, 3.4], [5.77, 7.693, 3.4], [5.77, 11.539, 3.4], [5.77, 3.846, 3.4], [3.846, 3.846, 4.76], [3.846, 7.693, 4.76], [3.846, 0.0, 4.76], [0.0, 3.846, 4.76], [0.0, 7.693, 4.76], [0.0, 0.0, 4.76], [3.802, 5.765, 6.131], [3.841, 9.612, 6.073], [3.864, 1.928, 6.113], [7.663, 5.768, 6.151], [7.663, 9.612, 6.148], [7.789, 1.928, 6.132], [5.825, 1.857, 7.388], [1.956, 9.644, 7.438], [5.69, 9.572, 7.496], [5.706, 5.716, 7.508], [1.893, 5.768, 7.534], [2.015, 2.048, 7.58], [2.062, 0.028, 8.767], [5.739, 3.713, 8.753], [2.019, 7.766, 8.833], [5.644, 11.507, 8.819], [5.566, 7.657, 8.873], [1.919, 3.964, 9.067], [7.648, 7.296, 9.881], [-0.001, 0.327, 9.903], [7.553, 3.734, 10.21], [3.929, 0.75, 10.332], [3.756, 6.888, 10.361], [4.349, 3.149, 10.557], [2.019, 11.053, 11.173], [2.791, 4.783, 11.167], [1.866, 8.244, 11.308], [5.7, 8.086, 11.383], [5.781, 11.015, 11.393], [0.014, 5.717, 11.524], [0.156, 1.824, 11.635], [3.848, 9.564, 11.986], [7.682, 9.601, 12.063], [5.83, 3.622, 12.399], [1.784, 3.419, 12.891], [5.769, 6.164, 12.911], [5.692, 1.279, 13.001], [2.003, 6.423, 12.947], [1.934, 0.813, 13.132], [7.641, 8.017, 13.936], [3.843, 8.095, 13.948], [3.876, 5.143, 13.977], [3.935, 10.913, 14.019], [3.701, 2.268, 14.078], [7.687, 10.869, 14.105], [0.089, 5.07, 14.177], [7.656, 2.218, 14.294], [1.929, 9.45, 15.542], [5.777, 9.423, 15.594], [5.75, 3.711, 15.609], [5.763, 6.588, 15.623], [1.939, 6.62, 15.623], [5.754, 0.787, 15.718], [1.937, 0.752, 15.734], [1.93, 3.704, 15.73], [3.853, 5.143, 16.948], [7.678, 5.145, 16.978], [3.849, 8.017, 16.941], [7.705, 8.011, 16.936], [3.852, 10.873, 16.973], [7.687, 10.882, 16.99], [3.863, 2.258, 16.988], [7.682, 2.257, 17.036], [1.925, 6.565, 18.488], [5.771, 6.578, 18.48], [1.922, 9.446, 18.451], [5.776, 9.441, 18.464], [1.928, 0.809, 18.509], [5.767, 0.799, 18.506], [1.93, 3.697, 18.511], [5.763, 3.702, 18.5], [7.699, 7.994, 19.878], [3.848, 8.004, 19.875], [7.695, 10.887, 19.879], [3.848, 10.878, 19.877], [7.691, 2.264, 19.918], [3.849, 2.248, 19.922], [7.69, 5.127, 19.913], [3.851, 5.141, 19.915], [1.929, 6.559, 21.336], [5.776, 6.561, 21.29], [1.92, 9.442, 21.275], [5.786, 9.454, 21.283], [1.911, 0.807, 21.301], [5.784, 0.801, 21.292], [1.94, 3.702, 21.334], [5.749, 3.678, 21.331], [7.676, 8.012, 22.808], [3.905, 7.988, 22.775], [7.694, 10.873, 22.822], [3.841, 10.9, 22.746], [7.695, 2.266, 22.831], [3.83, 2.248, 22.891], [7.638, 5.118, 22.827], [3.893, 5.139, 22.889]]}, "structure_relaxed_in_r2scan": {"lattice_angstrom": [[7.693, 0.0, 0.0], [0.0, 11.539, 0.0], [0.82, -4.889, 41.048]], "species": ["Nb", "Nb", "Nb", "Nb", "Nb", "Nb", "Nb", "Nb", "Si", "Si", "Pt", "Pt", "Pt", "Pt", "Pt", "Pt", "Si", "Pt", "Si", "Pt", "Pt", "Pt", "Pt", "Si", "Si", "Si", "Si", "Pt", "Pt", "Pt", "Si", "Pt", "Pt", "Si", "Si", "Si", "Si", "Si", "Si", "Si", "Si", "Si", "Si", "Si", "Si", "Si", "Si", "Si", "Si", "Si", "Si", "Si", "Si", "Si", "Si", "Si", "Si", "Si", "Si", "Si", "Si", "Si", "Si", "Si", "Si", "Si", "Si", "Si", "Si", "Si", "Si", "Si", "Si", "Si", "Si", "Si", "Si", "Si", "Si", "Si", "Si", "Si", "Si", "Si", "Si", "Si", "Si", "Si", "Si", "Si", "Si", "Si", "Si", "Si", "Si", "Si", "Si", "Si", "Si", "Si", "Si", "Si", "Si", "Si", "Si", "Si", "Si", "Si", "Si", "Si", "Si", "Si", "Si", "Si", "Si", "Si", "Si", "Si", "Si", "Si", "Si", "Si", "Si", "Si", "Si", "Si", "Si", "Si", "Si", "Si", "Si", "Si", "Pt", "Pt", "Pt", "Pt", "Pt", "Pt", "Pt", "Si", "Si", "Pt", "Si", "Si", "Si", "Si", "Si", "Pt", "Pt", "Pt", "Pt", "Pt", "Pt", "Pt", "Pt", "Nb", "Nb", "Nb", "Nb", "Nb", "Nb", "Nb", "Nb", "Pt", "Pt", "Pt", "Pt", "Pt", "Pt", "Pt", "Pt", "Pt", "Pt", "Pt", "Pt", "Pt", "Pt", "Pt", "Pt", "Nb", "Nb", "Nb", "Nb", "Nb", "Nb", "Nb", "Nb", "Pt", "Pt", "Pt", "Pt", "Pt", "Pt", "Pt", "Pt", "Pt", "Pt", "Pt", "Pt", "Pt", "Pt", "Pt", "Pt"], "cartesian_positions_angstrom": [[1.092, 5.623, -16.992], [1.179, 2.633, -16.988], [1.1, 8.72, -16.912], [4.955, 5.632, -16.931], [5.03, 0.014, -16.887], [4.913, 2.874, -16.872], [1.055, 11.421, -16.856], [4.906, 8.489, -16.759], [7.143, 3.985, -15.618], [3.173, 10.298, -15.508], [7.128, 7.155, -15.419], [3.026, 1.278, -15.459], [6.788, 10.037, -15.403], [2.807, 4.129, -15.454], [6.906, 1.516, -15.31], [2.397, 7.097, -15.15], [4.75, 6.753, -14.66], [5.27, 4.409, -14.358], [1.144, 0.633, -14.041], [1.463, 9.672, -13.946], [5.034, 11.493, -13.868], [4.208, 8.895, -13.741], [0.625, 5.155, -13.742], [6.696, 8.627, -13.511], [5.544, 2.172, -13.286], [2.431, 3.828, -13.139], [1.795, 7.294, -12.819], [5.732, 6.632, -12.487], [0.168, 2.497, -12.582], [3.223, 1.596, -12.559], [3.146, 10.716, -12.23], [0.776, 11.448, -11.761], [4.42, 4.069, -11.769], [6.899, 4.525, -11.816], [3.74, 7.558, -11.486], [7.675, 7.777, -11.383], [0.084, 1.669, -10.354], [3.844, 2.265, -10.318], [0.065, 9.797, -10.234], [3.747, 9.565, -10.228], [3.893, 5.636, -10.102], [7.615, 5.821, -10.028], [5.799, 1.896, -9.013], [5.762, 9.688, -8.949], [1.943, 1.983, -8.924], [1.899, 9.603, -8.787], [1.928, 5.734, -8.803], [5.731, 5.819, -8.681], [5.749, 0.035, -7.538], [1.949, 0.045, -7.516], [5.781, 3.791, -7.512], [5.75, 7.797, -7.47], [1.918, 7.679, -7.456], [1.901, 3.823, -7.453], [3.852, 0.012, -6.132], [3.856, 3.827, -6.132], [3.84, 7.707, -6.105], [-0.002, 0.014, -6.16], [-0.02, 3.832, -6.109], [-0.014, 7.703, -6.114], [3.846, 1.923, -4.76], [3.846, 5.77, -4.76], [3.846, 9.616, -4.76], [0.0, 1.923, -4.76], [0.0, 5.77, -4.76], [0.0, 9.616, -4.76], [5.77, 9.616, -3.4], [5.77, 1.923, -3.4], [5.77, 5.77, -3.4], [1.923, 9.616, -3.4], [1.923, 1.923, -3.4], [1.923, 5.77, -3.4], [5.77, 11.539, -2.04], [5.77, 3.846, -2.04], [5.77, 7.693, -2.04], [1.923, 11.539, -2.04], [1.923, 3.846, -2.04], [1.923, 7.693, -2.04], [0.0, 7.693, -0.68], [0.0, 0.0, -0.68], [0.0, 3.846, -0.68], [3.846, 7.693, -0.68], [3.846, 0.0, -0.68], [3.846, 3.846, -0.68], [0.0, 9.616, 0.68], [0.0, 1.923, 0.68], [0.0, 5.77, 0.68], [3.846, 9.616, 0.68], [3.846, 1.923, 0.68], [3.846, 5.77, 0.68], [1.923, 5.77, 2.04], [1.923, 9.616, 2.04], [1.923, 1.923, 2.04], [5.77, 5.77, 2.04], [5.77, 9.616, 2.04], [5.77, 1.923, 2.04], [1.923, 7.693, 3.4], [1.923, 11.539, 3.4], [1.923, 3.846, 3.4], [5.77, 7.693, 3.4], [5.77, 11.539, 3.4], [5.77, 3.846, 3.4], [3.846, 3.846, 4.76], [3.846, 7.693, 4.76], [3.846, 0.0, 4.76], [0.0, 3.846, 4.76], [0.0, 7.693, 4.76], [0.0, 0.0, 4.76], [3.806, 5.772, 6.143], [3.84, 9.61, 6.068], [3.836, 1.936, 6.097], [7.672, 5.773, 6.169], [7.665, 9.605, 6.142], [7.818, 1.937, 6.104], [5.834, 1.927, 7.285], [1.955, 9.626, 7.432], [5.694, 9.591, 7.485], [5.711, 5.767, 7.527], [1.908, 5.753, 7.569], [2.006, 2.052, 7.604], [2.023, 0.014, 8.738], [5.763, 3.742, 8.713], [2.021, 7.76, 8.85], [5.651, 11.601, 8.67], [5.543, 7.722, 8.925], [1.921, 3.95, 9.133], [7.633, 7.44, 9.934], [-0.159, 0.189, 10.03], [7.531, 3.743, 10.244], [4.042, 0.65, 10.318], [3.751, 6.911, 10.402], [4.337, 3.092, 10.45], [1.981, 11.07, 11.071], [2.879, 4.762, 11.242], [1.833, 8.254, 11.377], [5.614, 8.175, 11.477], [5.763, 11.085, 11.784], [0.119, 5.798, 11.527], [0.137, 1.795, 11.691], [3.767, 9.698, 12.07], [7.697, 9.654, 12.12], [5.885, 3.766, 12.196], [1.769, 3.35, 12.884], [5.86, 6.225, 12.901], [5.649, 1.547, 13.023], [2.11, 6.362, 12.968], [1.916, 0.591, 13.164], [7.52, 8.002, 13.983], [3.748, 8.079, 13.926], [4.029, 5.082, 14.011], [3.925, 10.869, 14.212], [3.591, 2.194, 14.151], [7.683, 10.806, 14.228], [0.2, 5.082, 14.198], [7.677, 2.153, 14.36], [1.935, 9.428, 15.605], [5.755, 9.363, 15.657], [5.775, 3.676, 15.664], [5.758, 6.517, 15.646], [1.925, 6.654, 15.646], [5.748, 0.773, 15.751], [1.921, 0.67, 15.794], [1.911, 3.679, 15.778], [3.824, 5.124, 16.955], [7.699, 5.137, 16.981], [3.852, 7.966, 16.995], [7.689, 7.986, 16.979], [3.859, 10.829, 17.041], [7.652, 10.833, 17.041], [3.843, 2.251, 17.021], [7.705, 2.234, 17.068], [1.912, 6.541, 18.518], [5.778, 6.544, 18.491], [1.912, 9.411, 18.486], [5.774, 9.413, 18.509], [1.929, 0.771, 18.536], [5.76, 0.779, 18.518], [1.923, 3.684, 18.537], [5.759, 3.683, 18.504], [7.694, 7.968, 19.9], [3.845, 7.968, 19.89], [7.688, 10.899, 19.905], [3.848, 10.868, 19.909], [7.684, 2.248, 19.942], [3.845, 2.238, 19.935], [7.677, 5.079, 19.94], [3.846, 5.114, 19.917], [1.925, 6.527, 21.331], [5.77, 6.541, 21.29], [1.922, 9.424, 21.285], [5.777, 9.432, 21.302], [1.902, 0.807, 21.324], [5.775, 0.787, 21.306], [1.941, 3.681, 21.347], [5.732, 3.656, 21.347], [7.686, 7.98, 22.786], [3.89, 7.979, 22.77], [7.708, 10.835, 22.808], [3.824, 10.893, 22.762], [7.685, 2.261, 22.84], [3.818, 2.225, 22.883], [7.631, 5.108, 22.822], [3.897, 5.131, 22.872]]}}, {"contact_face": "(010)", "contact_strains_percent": [2.1, 1.0], "area_angstrom2": 74.0, "formula": "Nb18Pt43Si91", "electron_barrier_eV": 0.75, "hole_barrier_eV": 0.37, "interface_energy_J_per_m2": 0.24, "rough_electron_barriers_at_the_semiconductors_upper_and_lower_faces_from_the_field_in_its_middle_eV": [0.69, 0.82], "k_mesh": [4, 4, 1], "largest_force_eV_per_angstrom": 0.116, "relaxation_settled": true, "thickest_mixed_layer_angstrom": 3.5, "contact_atoms": 61, "contact_atoms_over_3.6_angstrom_from_the_semiconductors": 24, "structure_from_the_learned_potential": {"lattice_angstrom": [[3.846, 7.693, 0.0], [-7.693, 3.846, 0.0], [-3.308, -2.572, 37.313]], "species": ["Nb", "Pt", "Nb", "Pt", "Pt", "Pt", "Nb", "Pt", "Pt", "Si", "Si", "Si", "Si", "Si", "Nb", "Pt", "Si", "Pt", "Pt", "Pt", "Si", "Pt", "Si", "Si", "Si", "Si", "Si", "Si", "Si", "Si", "Si", "Si", "Si", "Si", "Si", "Si", "Si", "Si", "Si", "Si", "Si", "Si", "Si", "Si", "Si", "Si", "Si", "Si", "Si", "Si", "Si", "Si", "Si", "Si", "Si", "Si", "Si", "Si", "Si", "Si", "Si", "Si", "Si", "Si", "Si", "Si", "Si", "Si", "Si", "Si", "Si", "Si", "Si", "Si", "Si", "Si", "Si", "Si", "Si", "Si", "Si", "Si", "Si", "Si", "Si", "Si", "Si", "Si", "Si", "Si", "Si", "Si", "Si", "Si", "Si", "Si", "Si", "Si", "Si", "Pt", "Si", "Pt", "Si", "Si", "Si", "Pt", "Pt", "Pt", "Pt", "Nb", "Nb", "Pt", "Pt", "Si", "Si", "Si", "Pt", "Pt", "Pt", "Pt", "Pt", "Pt", "Nb", "Nb", "Nb", "Nb", "Nb", "Nb", "Pt", "Pt", "Pt", "Pt", "Pt", "Pt", "Nb", "Nb", "Nb", "Pt", "Pt", "Pt", "Pt", "Pt", "Pt", "Nb", "Nb", "Nb", "Pt", "Pt", "Pt", "Pt", "Pt", "Pt"], "cartesian_positions_angstrom": [[-6.099, 4.331, -14.517], [-0.912, 8.259, -14.518], [-4.768, 6.99, -14.432], [1.635, 6.944, -14.407], [0.354, 4.41, -14.309], [-3.53, 3.103, -14.28], [-3.491, 9.536, -14.264], [-2.227, 5.686, -14.231], [-0.941, 1.855, -14.124], [0.957, 8.823, -12.956], [-1.552, 3.881, -12.79], [-2.408, 7.669, -12.612], [0.999, 2.242, -12.599], [-1.475, 10.229, -12.46], [-0.198, 6.493, -12.458], [-4.54, 4.981, -12.361], [2.365, 6.02, -12.256], [-7.384, 3.784, -11.869], [-4.449, 7.717, -11.62], [0.438, 4.113, -11.364], [-3.141, 3.554, -11.003], [-0.063, 9.02, -10.682], [0.074, 1.88, -10.242], [-3.868, 9.656, -10.189], [-3.875, 5.862, -10.106], [0.042, 6.276, -9.97], [-2.015, 1.876, -9.075], [-1.806, 9.513, -9.0], [-1.927, 5.828, -8.784], [-5.788, 5.728, -8.771], [1.966, 5.845, -8.728], [-1.933, 3.796, -7.585], [-5.729, 3.743, -7.532], [1.948, 7.785, -7.453], [-1.952, 7.736, -7.444], [1.905, 3.849, -7.463], [0.004, 7.707, -6.118], [-3.823, 3.829, -6.149], [-3.87, 7.703, -6.1], [-7.649, 3.847, -6.132], [-0.036, 3.835, -6.142], [0.0, 9.616, -4.76], [-3.846, 5.77, -4.76], [-3.846, 9.616, -4.76], [0.0, 1.923, -4.76], [0.0, 5.77, -4.76], [1.923, 5.77, -3.4], [-1.923, 1.923, -3.4], [-1.923, 5.77, -3.4], [-1.923, 9.616, -3.4], [-5.77, 5.77, -3.4], [1.923, 7.693, -2.04], [-1.923, 3.846, -2.04], [-1.923, 7.693, -2.04], [-5.77, 3.846, -2.04], [-5.77, 7.693, -2.04], [-3.846, 7.693, -0.68], [-7.693, 3.846, -0.68], [0.0, 3.846, -0.68], [0.0, 7.693, -0.68], [-3.846, 3.846, -0.68], [-3.846, 9.616, 0.68], [0.0, 1.923, 0.68], [0.0, 5.77, 0.68], [0.0, 9.616, 0.68], [-3.846, 5.77, 0.68], [-1.923, 5.77, 2.04], [-1.923, 9.616, 2.04], [-5.77, 5.77, 2.04], [1.923, 5.77, 2.04], [-1.923, 1.923, 2.04], [-1.923, 7.693, 3.4], [-5.77, 3.846, 3.4], [-5.77, 7.693, 3.4], [1.923, 7.693, 3.4], [-1.923, 3.846, 3.4], [0.0, 3.846, 4.76], [0.0, 7.693, 4.76], [-3.846, 3.846, 4.76], [-3.846, 7.693, 4.76], [-3.846, 11.539, 4.76], [-0.006, 5.789, 6.14], [0.011, 9.605, 6.153], [-3.862, 5.761, 6.11], [-3.858, 9.636, 6.133], [0.024, 1.902, 6.102], [-5.768, 5.66, 7.48], [-1.961, 5.758, 7.478], [-1.94, 9.601, 7.503], [-1.865, 1.943, 7.484], [1.914, 5.876, 7.522], [1.812, 3.828, 8.644], [-2.09, 7.663, 8.833], [-1.902, 3.863, 8.85], [2.129, 7.816, 8.98], [-5.758, 3.745, 8.975], [-4.087, 7.472, 10.081], [0.062, 4.128, 10.126], [-3.722, 3.411, 10.294], [-3.737, 11.394, 10.43], [-0.941, 7.673, 10.844], [1.205, 8.764, 11.033], [0.055, 2.054, 11.194], [-4.848, 9.38, 11.274], [-4.192, 5.579, 11.467], [0.513, 5.962, 11.64], [-1.514, 9.799, 11.732], [-6.125, 5.041, 12.859], [-4.866, 7.628, 12.956], [-2.292, 6.506, 13.072], [-3.477, 3.754, 13.076], [-3.744, 10.279, 13.183], [-1.123, 2.295, 13.17], [1.702, 7.653, 13.233], [-0.193, 4.526, 13.279], [-1.126, 8.98, 13.864], [-0.294, 6.932, 14.893], [-4.207, 5.679, 15.005], [-5.502, 3.241, 15.077], [-1.72, 4.451, 15.099], [-2.99, 8.207, 15.105], [-2.996, 1.842, 15.127], [0.947, 3.016, 15.098], [2.122, 5.571, 15.095], [-0.375, 0.547, 15.227], [-3.623, 3.772, 17.085], [-1.051, 8.86, 17.063], [-2.324, 6.308, 17.05], [-1.028, 2.475, 17.06], [1.532, 7.563, 17.044], [0.253, 5.022, 17.042], [-6.186, 5.045, 17.11], [-3.644, 10.155, 17.052], [-4.914, 7.595, 17.075], [-0.415, 0.533, 19.023], [2.159, 5.684, 19.011], [0.863, 3.114, 19.033], [-5.509, 3.075, 19.024], [-2.942, 8.226, 19.03], [-4.215, 5.659, 19.033], [-2.987, 1.825, 19.011], [-0.421, 6.962, 19.008], [-1.725, 4.4, 19.027], [-1.023, 8.866, 20.999], [-2.296, 6.351, 20.933], [-3.625, 3.692, 20.951], [1.514, 7.581, 21.014], [0.224, 5.035, 20.989], [-1.024, 2.451, 20.993], [-3.609, 10.17, 21.018], [-4.936, 7.615, 20.947], [-6.208, 5.021, 20.988]]}, "structure_relaxed_in_r2scan": {"lattice_angstrom": [[3.846, 7.693, 0.0], [-7.693, 3.846, 0.0], [-3.375, -2.631, 37.238]], "species": ["Nb", "Pt", "Nb", "Pt", "Pt", "Pt", "Nb", "Pt", "Pt", "Si", "Si", "Si", "Si", "Si", "Nb", "Pt", "Si", "Pt", "Pt", "Pt", "Si", "Pt", "Si", "Si", "Si", "Si", "Si", "Si", "Si", "Si", "Si", "Si", "Si", "Si", "Si", "Si", "Si", "Si", "Si", "Si", "Si", "Si", "Si", "Si", "Si", "Si", "Si", "Si", "Si", "Si", "Si", "Si", "Si", "Si", "Si", "Si", "Si", "Si", "Si", "Si", "Si", "Si", "Si", "Si", "Si", "Si", "Si", "Si", "Si", "Si", "Si", "Si", "Si", "Si", "Si", "Si", "Si", "Si", "Si", "Si", "Si", "Si", "Si", "Si", "Si", "Si", "Si", "Si", "Si", "Si", "Si", "Si", "Si", "Si", "Si", "Si", "Si", "Si", "Si", "Pt", "Si", "Pt", "Si", "Si", "Si", "Pt", "Pt", "Pt", "Pt", "Nb", "Nb", "Pt", "Pt", "Si", "Si", "Si", "Pt", "Pt", "Pt", "Pt", "Pt", "Pt", "Nb", "Nb", "Nb", "Nb", "Nb", "Nb", "Pt", "Pt", "Pt", "Pt", "Pt", "Pt", "Nb", "Nb", "Nb", "Pt", "Pt", "Pt", "Pt", "Pt", "Pt", "Nb", "Nb", "Nb", "Pt", "Pt", "Pt", "Pt", "Pt", "Pt"], "cartesian_positions_angstrom": [[-6.005, 4.382, -14.549], [-0.854, 8.273, -14.493], [-4.713, 7.079, -14.418], [1.729, 7.008, -14.376], [0.458, 4.468, -14.321], [-3.454, 3.135, -14.255], [-3.34, 9.559, -14.301], [-2.135, 5.774, -14.204], [-0.838, 1.933, -14.099], [1.038, 8.891, -12.957], [-1.472, 3.93, -12.818], [-1.993, 8.214, -12.244], [1.052, 2.106, -12.502], [-1.699, 10.621, -12.32], [-0.133, 6.549, -12.473], [-4.375, 5.073, -12.398], [2.334, 5.657, -12.467], [-7.749, 3.809, -11.872], [-4.135, 7.683, -11.633], [0.554, 4.1, -11.419], [-3.126, 3.556, -11.072], [-0.114, 9.086, -10.642], [0.022, 1.905, -10.217], [-3.923, 9.698, -10.211], [-3.887, 5.867, -10.084], [-0.005, 6.147, -9.961], [-2.058, 1.838, -9.046], [-1.871, 9.547, -8.977], [-1.955, 5.767, -8.757], [-5.818, 5.704, -8.769], [1.934, 5.808, -8.729], [-1.956, 3.754, -7.554], [-5.742, 3.746, -7.502], [1.935, 7.744, -7.449], [-1.968, 7.723, -7.465], [1.895, 3.826, -7.457], [-0.018, 7.706, -6.124], [-3.838, 3.83, -6.129], [-3.876, 7.701, -6.102], [-7.667, 3.846, -6.121], [-0.044, 3.827, -6.138], [0.0, 9.616, -4.76], [-3.846, 5.77, -4.76], [-3.846, 9.616, -4.76], [0.0, 1.923, -4.76], [0.0, 5.77, -4.76], [1.923, 5.77, -3.4], [-1.923, 1.923, -3.4], [-1.923, 5.77, -3.4], [-1.923, 9.616, -3.4], [-5.77, 5.77, -3.4], [1.923, 7.693, -2.04], [-1.923, 3.846, -2.04], [-1.923, 7.693, -2.04], [-5.77, 3.846, -2.04], [-5.77, 7.693, -2.04], [-3.846, 7.693, -0.68], [-7.693, 3.846, -0.68], [0.0, 3.846, -0.68], [0.0, 7.693, -0.68], [-3.846, 3.846, -0.68], [-3.846, 9.616, 0.68], [0.0, 1.923, 0.68], [0.0, 5.77, 0.68], [0.0, 9.616, 0.68], [-3.846, 5.77, 0.68], [-1.923, 5.77, 2.04], [-1.923, 9.616, 2.04], [-5.77, 5.77, 2.04], [1.923, 5.77, 2.04], [-1.923, 1.923, 2.04], [-1.923, 7.693, 3.4], [-5.77, 3.846, 3.4], [-5.77, 7.693, 3.4], [1.923, 7.693, 3.4], [-1.923, 3.846, 3.4], [0.0, 3.846, 4.76], [0.0, 7.693, 4.76], [-3.846, 3.846, 4.76], [-3.846, 7.693, 4.76], [-3.846, 11.539, 4.76], [-0.004, 5.786, 6.146], [0.011, 9.608, 6.15], [-3.864, 5.762, 6.108], [-3.866, 9.641, 6.129], [0.012, 1.903, 6.098], [-5.776, 5.653, 7.479], [-1.965, 5.759, 7.479], [-1.947, 9.617, 7.494], [-1.87, 1.945, 7.488], [1.919, 5.894, 7.536], [1.793, 3.831, 8.635], [-2.104, 7.675, 8.823], [-1.917, 3.866, 8.858], [2.071, 7.833, 9.001], [-5.763, 3.75, 8.974], [-4.093, 7.418, 10.086], [0.056, 4.102, 10.117], [-3.724, 3.345, 10.318], [-3.776, 11.378, 10.408], [-0.989, 7.673, 10.838], [1.138, 8.811, 11.071], [0.085, 2.031, 11.195], [-4.813, 9.359, 11.328], [-4.246, 5.521, 11.427], [0.53, 5.983, 11.551], [-1.575, 9.787, 11.709], [-6.121, 5.04, 12.884], [-4.846, 7.556, 12.915], [-2.285, 6.453, 13.032], [-3.512, 3.722, 13.068], [-3.762, 10.316, 13.21], [-1.106, 2.371, 13.141], [1.701, 7.699, 13.259], [-0.115, 4.596, 13.267], [-1.159, 9.016, 13.867], [-0.292, 6.909, 14.798], [-4.198, 5.652, 14.989], [-5.498, 3.256, 15.098], [-1.705, 4.427, 15.051], [-2.994, 8.147, 15.057], [-2.987, 1.827, 15.088], [0.988, 3.038, 15.075], [2.146, 5.55, 15.1], [-0.35, 0.59, 15.222], [-3.594, 3.789, 17.066], [-1.051, 8.843, 17.02], [-2.304, 6.302, 17.009], [-1.004, 2.487, 17.018], [1.532, 7.543, 16.992], [0.269, 5.016, 16.993], [-6.165, 5.071, 17.096], [-3.626, 10.141, 16.985], [-4.902, 7.586, 17.055], [-0.412, 0.52, 18.963], [2.175, 5.689, 18.956], [0.868, 3.127, 18.993], [-5.493, 3.07, 18.967], [-2.911, 8.239, 18.99], [-4.181, 5.65, 19.006], [-2.988, 1.823, 18.951], [-0.419, 6.965, 18.971], [-1.692, 4.415, 18.985], [-1.032, 8.892, 20.947], [-2.275, 6.371, 20.89], [-3.596, 3.688, 20.901], [1.532, 7.59, 20.936], [0.239, 5.045, 20.959], [-0.988, 2.443, 20.926], [-3.61, 10.186, 20.981], [-4.92, 7.607, 20.87], [-6.216, 5.012, 20.937]]}}], "notes_on_the_results": {"notes": ["in all of its cells the two crystals have mixed, so the interface isn't abrupt: the barrier there is that of the mixed layer found, and not of the contact's own crystal and face, and the interface energy includes the heat of that reaction, as far as this thin cell and short search let it go", "the search could add or remove atoms at the chemical potentials given, as if from a reservoir, and the interface energy includes what that gained; had the two crystals been their only source, with pure elements left over, the same cells would give 0.80 J/m², or less if those elements reacted in turn"]}, "run_times": ["structure search with the learned potential PET-MAD, 7 runs (94 to 210 atoms): 479 to 1,181 s each on 16 vCPUs (AMD EPYC).", "r²SCAN relaxation in our DFT code, 3 runs (101 to 203 atoms): 115 to 369 s each on 16 vCPUs (AMD EPYC).", "r²SCAN single point in our DFT code (101 atoms): 349 s on 16 vCPUs (AMD EPYC).", "r²SCAN single point in our DFT code, 2 runs (152 to 203 atoms): 162 to 195 s each on 16 vCPUs (AMD EPYC)."]}